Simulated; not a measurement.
{"formula": "YNi6Zn6", "space_group": "Immm", "property": "electric field gradients and quadrupole couplings", "method": {"name": "r²SCAN", "program": "our DFT code", "known_error": "In our tests on 74 crystals, 83 quadrupole couplings of various elements lay typically 10% from the measured ones, and within 25% four times in five, though small ones can be far off."}, "notes": ["The gradients are for atoms at rest. Vzz is the tensor's principal value of largest size. A coupling is the size of eQVzz/h, for the isotope's tabulated quadrupole moment Q (Stone, IAEA, INDC(NDS)-0833, 2021). A site's number counts its element's sites in the structure's order."], "caution": "Some of these results are doubtful; see the notes after them.", "values": {"sites": {"Y": {"Vzz_1e21_V_per_m2": 1.28, "asymmetry": 0.22}, "Ni1": {"Vzz_1e21_V_per_m2": -4.24, "asymmetry": 0.16, "isotope": "61Ni", "quadrupole_coupling_size_MHz": 16.6, "highest_NQR_line_MHz": 8.35}, "Ni2": {"Vzz_1e21_V_per_m2": -3.73, "asymmetry": 0.42, "isotope": "61Ni", "quadrupole_coupling_size_MHz": 14.6, "highest_NQR_line_MHz": 7.52}, "Zn1": {"Vzz_1e21_V_per_m2": 6.18, "asymmetry": 0.39, "Vzz_axis": "along b (along its bonds to Y and Zn)", "isotope": "67Zn", "quadrupole_coupling_size_MHz": 18.2, "highest_NQR_line_MHz": 5.32}, "Zn2": {"Vzz_1e21_V_per_m2": -6.1, "asymmetry": 0.25, "Vzz_axis": "along b", "isotope": "67Zn", "quadrupole_coupling_size_MHz": 18.0, "highest_NQR_line_MHz": 5.33}, "Zn3": {"Vzz_1e21_V_per_m2": -7.84, "asymmetry": 0.27, "Vzz_axis": "along b", "isotope": "67Zn", "quadrupole_coupling_size_MHz": 23.1, "highest_NQR_line_MHz": 6.84}}}, "structure": {"cell": {"a": 4.892, "b": 8.209, "c": 8.503}, "sites": [["Y", "2a", 0, 0, 0], ["Ni", "4h", 0, 0.2693, 0.5], ["Ni", "8k", 0.25, 0.25, 0.25], ["Zn", "4g", 0, 0.3429, 0], ["Zn", "4i", 0, 0, 0.3509], ["Zn", "4j", 0.5, 0, 0.2036]], "relaxed_in": "r²SCAN", "starting_structure": "a calculated one from the Alexandria database"}, "ground_state": {"method": "r²SCAN", "program": "our DFT code", "energy_above_hull_meV_per_atom": 31, "magnetic_order": "none"}, "notes_on_the_results": {"notes": ["The gradient at Ni1 and Ni2 is less sure than the known error says. In our repeats of gradients over 0.3 × 10²¹ V/m² that passed our other checks, our DFT code's and VASP's sizes differed by over a quarter at 17 of 48 sites of Ni and 12 of 44 of Ir, against 4% of all others.", "At Y, Ni1 and Ni2, a coarser mesh of k-points may change the gradient by up to a quarter, or by 0.04 × 10²¹ V/m² where it is small."]}, "run_times": {"this_property": ["Our DFT code, r²SCAN single point with electric field gradients, 2 runs (13 atoms): 16 s (540 k-points) and 33 s (1,215 k-points) on 16 vCPUs (AMD EPYC)."]}}